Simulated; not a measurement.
{"step": "WO(OH)* → WO* + OH*", "face": "tetragonal WSi₂(112)", "about": "Part of a network of reactions for the thermal atomic layer deposition of WSi2 on itself. The slab was cut from the crystal at rev-vdW-DF2's lattice (a = 3.226, c = 7.858 Å), and is 8.4 Å thick, with its lowest 57% of atoms held and Si outermost. In rev-vdW-DF2 it had the lowest surface energy of 19 endings of 9 low-index faces that aren't polar, each in its smallest cell, at chemical potentials midway between those of the film's equilibria with its two neighbouring solids. In rev-vdW-DF2's tests of this slab with Cl, CO and an adatom, a finer k-mesh than the energies' moved an energy of adsorption by up to 0.005 eV (0.3%), a wider cell (where the site was the same) by 0.04 eV (2.4%), and more held layers by 0.09 eV (5.5%), where the percentages are of those energies' mean size. Its outer atoms shift off their symmetric places, in patterns that lie within 0.02 eV a cell of one another. The film is taken to be this form of the crystal, though it may grow in another, or be amorphous.", "method": "Plane-wave PAW DFT in our DFT code. rev-vdW-DF2 made the structures and vibrations, from starts that learned potentials proposed, and r²SCAN+rVV10, optB88-vdW and RPBE are single points on those structures. optB88-vdW is close kin to rev-vdW-DF2, so their agreement shows little, and RPBE has no dispersion, so it binds large fragments too weakly. A star marks what is adsorbed. Each fragment is alone in its cell on a clean face, where a film that grows is crowded and rough. Energies are electronic, with no zero-point energy unless they say so. The slab is W24Si60, with its lowest 48 atoms held, in a cell of 1.24 nm² by 25 Å, with a dipole correction. Its k-mesh is 2×2 shifted for structures and 3×3 for energies, which are extrapolated from a Gaussian smearing of 0.2 eV. Each energy had a search for lower electronic states. rev-vdW-DF2's also tested for a magnet, and the other methods have spin only where it found one. Wavenumbers are with the slab held still, so by the reduced mass the stretch of a bond to one of its atoms is too low, by up to about half where that atom is much the lighter. Reactants and products are each at their lowest found, and apart, from runs that aren't among those timed here. Atoms count as bonded within 1.22 times the sum of their covalent radii plus 0.1 Å, and hollows of different stacking aren't told apart.", "search": "The learned potential PET-MAD began 18 scans and 40 guesses with the bonds half made, and refined the lowest, which it also tried at 24 other places. Another learned potential climbed from 32 copies of the lowest tops. DFT tried 3 of the lowest paths, and a lower one may exist. Moves between sites and conformers are taken to be faster than the step. One calculator jumped between all these structures, which is the likely cause of any warning on its trajectory's energy.", "known_errors": ["Against 15 barriers of small molecules on Ru, Rh, Ir and NiAl, derived from measurements (three are those of functionals that match molecular beams, one of them RPBE), the mean absolute error was 0.41 eV (46% of the mean size) in rev-vdW-DF2, 0.50 (55%) in r²SCAN+rVV10, 0.35 (39%) in optB88-vdW and 0.16 (18%) in RPBE. On average rev-vdW-DF2 put the 7 from the gas 0.56 eV (77%) too low, the 5 splittings on the surface 0.29 eV (31%) too low and the 3 recombinations 0.28 eV (22%) too high. In rev-vdW-DF2, 29 differences between them of over 0.2 eV (0.87 on average) were 58% off, and 86% had the right sign. So rev-vdW-DF2 missed our pass mark (0.2 eV and 25%, with differences under 50% off and 85% right in sign). RPBE met it. Trends between faces are barely tested. No measured case had a halogen, a precursor or a large ligand, or was on Mo or a silicide.", "In all 26 whole reactions that were checked against tabulated enthalpies (of metal halides, carbonyls and RuO₄), all four methods put the way from the gaseous precursor to the film too far uphill, by a mean 1.6 to 1.9 eV a molecule (47% to 57% of the mean size). Their spread doesn't show this error, and how it's shared among the steps is unknown.", "A random 162 steps were searched again on PET-MAD alone, about three times as hard and from another seed. In rev-vdW-DF2 its top was over 0.1 eV lower (about 14% of a typical barrier) in 24, and that much higher in 11. Only 10 of the lower ones were converged saddles that lead to the products, and those were at most 0.5 eV lower.", "As a test of the program alone, VASP made r²SCAN+rVV10 single points on the same structures for 1099 steps of smaller fragments without spin. Its barriers differed from our DFT code's by a mean 0.004 eV (0.6% of their mean size), and by at most 0.03."], "outcome": "The top is a saddle that was converged on DFT's forces, with a negative curvature along its mode. DFT relaxations from its two sides gave the structures before and after it. Those could stop at 0.05 eV/Å, so either may be a shelf and no true minimum.", "top_above_the_reactants_eV": {"rev-vdW-DF2": 0.44, "r²SCAN+rVV10": 0.54, "optB88-vdW": 0.44, "RPBE": 0.3, "range": "0.24 eV, 56% of their mean size (0.10 eV without RPBE)"}, "reaction_energy_eV": {"rev-vdW-DF2": -0.26, "r²SCAN+rVV10": -0.2, "optB88-vdW": -0.26, "RPBE": -0.47, "range": "0.27 eV, 91% of their mean size (0.06 eV without RPBE)", "signs": "agree"}, "rates": {"about": "By transition-state theory, at kT/h over the highest in free energy of the top and the two sides, with no tunnelling, diffusion or count of equivalent paths. Where two fragments meet, a constant is per site, and is to be multiplied by both coverages. The adsorbate's atoms vibrate harmonically on a rigid slab, with imaginary modes and those under 50 cm⁻¹ raised to that, which understates the entropy of what is loosely bound.", "°C": [200, 300, 400], "forward": {"rev-vdW-DF2_zero_point_change_to_the_top_eV": 0.01, "rev-vdW-DF2_prefactor_over_the_top_at_300_°C_per_s": "3.5e+12", "log10_rate_constant_per_s": {"rev-vdW-DF2": [7.8, 8.6, 9.2], "r²SCAN+rVV10": [6.7, 7.7, 8.4], "optB88-vdW": [7.7, 8.6, 9.2], "RPBE": [9.2, 9.8, 10.2], "range": [2.5, 2.1, 1.8], "range_without_RPBE": [1.1, 0.9, 0.8]}}, "backward": {"rev-vdW-DF2_zero_point_change_to_the_top_eV": -0.01, "rev-vdW-DF2_prefactor_over_the_top_at_300_°C_per_s": "2.5e+12", "log10_rate_constant_per_s": {"rev-vdW-DF2": [5.1, 6.4, 7.3], "r²SCAN+rVV10": [4.6, 6.0, 6.9], "optB88-vdW": [5.0, 6.3, 7.2], "RPBE": [4.2, 5.7, 6.7], "range": [0.9, 0.7, 0.6], "range_without_RPBE": [0.5, 0.4, 0.4]}}}, "in_rev-vdW-DF2": {"apart": {"WO(OH)*": "W to 5 Si and 2 W; O to 1 Si", "WO*": "W to 5 Si and 2 W", "OH*": "O to 1 Si"}, "along_the_path": {"before": {"eV_against_the_top_on_the_structures_mesh": -0.08, "parting_W1–O2_Å": 2.26, "bonded": "W to 5 Si and 2 W; O to 1 Si"}, "top": {"eV_against_the_top_on_the_structures_mesh": 0.0, "parting_W1–O2_Å": 2.66, "bonded": "W to 5 Si and 2 W; O to 1 Si"}, "after": {"eV_against_the_top_on_the_structures_mesh": -0.26, "parting_W1–O2_Å": 3.35, "bonded": "W to 5 Si and 2 W; O to 1 Si"}}, "at_the_top": {"bonds_to_the_slab_Å": {"W1–Si(s)": [2.49, 2.49, 2.66, 2.72, 2.88], "W1–W(s)": [3.17, 3.37], "O2–Si(s)": [1.7]}, "own_bonds_Å": {"O2–H3": 0.98, "W1–O4": 1.73}, "bader_charge_e": -0.57, "bader_charges_e": {"W1": 1.06, "O2": -1.35, "H3": 0.57, "O4": -0.85}, "work_function_eV": {"clean": 4.63, "with_it": 4.96}, "d_band_centre_of_the_bonded_atoms_when_clean_eV": -0.31, "largest_move_of_a_slab_atom_Å": 0.22, "wavenumbers_cm-1": "104i 91 96 130 144 190 197 476 600 774 922 3621", "structure_Å": "W1 0.00 0.00 0.86; O2 0.99 -2.31 1.75; H3 0.35 -2.82 2.29; O4 -0.12 0.32 2.56; Si(s) 0.09 -0.15 -1.85; W(s) -0.69 2.30 -1.20; W(s) 2.51 -0.91 -1.19; Si(s) 1.67 1.44 -0.30; Si(s) -1.49 -1.75 -0.47; Si(s) -2.23 0.69 0.00; Si(s) 1.04 -2.57 0.08"}}, "run_times": ["a search for a fragment's poses with the learned potential PET-MAD (88 atoms): 632 s on 16 vCPUs (AMD EPYC).", "a search for a step's saddles with the learned potential PET-MAD (88 atoms): 726 s on 16 vCPUs (Intel Xeon).", "rev-vdW-DF2 search for a saddle and its ends in our DFT code, with the learned potential PET-MAD choosing the steps, 2 runs (88 atoms): 382 to 495 s each on 16 vCPUs (AMD EPYC).", "rev-vdW-DF2 relaxation of a slab in our DFT code (84 atoms): 26 s on 16 vCPUs (AMD EPYC).", "rev-vdW-DF2 single point on a slab in our DFT code, with a search for lower electronic states, 3 runs (84 to 88 atoms): 16 to 235 s each on 16 vCPUs (AMD EPYC).", "r²SCAN+rVV10 single point on a slab in our DFT code, with a search for lower electronic states, 2 runs (84 to 88 atoms): 82 to 129 s each on 16 vCPUs (AMD EPYC).", "optB88-vdW single point on a slab in our DFT code, with a search for lower electronic states, 2 runs (84 to 88 atoms): 29 to 64 s each on 16 vCPUs (AMD EPYC).", "RPBE single point on a slab in our DFT code, with a search for lower electronic states, 2 runs (84 to 88 atoms): 19 to 41 s each on 16 vCPUs (AMD EPYC).", "searches for saddles and their ends with a learned potential, and not DFT (88 atoms): 41 s on one shared H100.", "rev-vdW-DF2 force constants of an adsorbate by finite differences in our DFT code (88 atoms): 320 s on 16 vCPUs (AMD EPYC)."]}